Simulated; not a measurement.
{"formula": "KTlPdBr6", "space_group": "C2", "property": "electric field gradients and quadrupole couplings", "method": {"name": "r²SCAN+rVV10", "program": "dft", "known_error": "In our tests on 74 crystals, 83 quadrupole couplings of various elements lay typically 10% from the measured ones, and within 25% four times in five, though small ones can be far off."}, "notes": ["The gradients are for atoms at rest. Vzz is the tensor's principal value of largest size. A coupling is the size of eQVzz/h, for the isotope's tabulated quadrupole moment Q (Stone, IAEA, INDC(NDS)-0833, 2021). A site's number counts its element's sites in the structure's order.", "Spin–orbit coupling is left out, which can move the gradients at and beside Tl. In our tests it moved some heavy elements' by next to nothing, and Bi's in Bi₂Se₃ by over half.", "We haven't compared a gradient at Tl with measurement, so the known error doesn't cover it.", "The remaining notes are on the crystal's structure and ground state.", "In our tests on compounds of Rh, Ir, Pd, Pt or Au with oxygen or a halogen, the gap in r²SCAN+rVV10 was typically 30 to 50% narrower than HSE06's, which may itself be too wide."], "caution": "Some of these results are doubtful; see the notes after them.", "structure": {"cell": {"a": 7.624, "b": 11.047, "c": 7.083, "beta": 100.1}, "sites": [["K", "2a", 0, 0, 0], ["Tl", "2b", 0, 0.645, 0.5], ["Pd", "2b", 0, 0.2812, 0.5], ["Br", "4c", 0.134, 0.4379, 0.7197], ["Br", "4c", 0.1797, 0.7716, 0.7838], ["Br", "4c", 0.1881, 0.1259, 0.6817]], "relaxed_in": "r²SCAN+rVV10", "starting_structure": "a calculated one from the Alexandria database"}, "values": {"sites": {"K": {"Vzz_1e21_V_per_m2": -0.68, "asymmetry": 0.34, "isotope": "39K", "quadrupole_coupling_size_MHz": 0.997, "highest_NQR_line_MHz": 0.508}, "Tl": {"Vzz_1e21_V_per_m2": -19.6, "asymmetry": 0.97}, "Pd": {"Vzz_1e21_V_per_m2": null}, "Br1": {"Vzz_1e21_V_per_m2": -31.1, "asymmetry": 0.87, "Vzz_axis": "at 86° to its shortest bond (to Pd)", "isotope": "79Br", "quadrupole_coupling_size_MHz": 232, "highest_NQR_line_MHz": 130}, "Br2": {"Vzz_1e21_V_per_m2": 44.1, "asymmetry": 0.13, "Vzz_axis": "towards a neighbouring Tl", "isotope": "79Br", "quadrupole_coupling_size_MHz": 329, "highest_NQR_line_MHz": 165}, "Br3": {"Vzz_1e21_V_per_m2": -35.1, "asymmetry": 0.85, "Vzz_axis": "at 89° to its shortest bond (to Pd)", "isotope": "79Br", "quadrupole_coupling_size_MHz": 262, "highest_NQR_line_MHz": 146}}}, "ground_state": {"method": "r²SCAN+rVV10", "program": "dft", "energy_above_hull_meV_per_atom": 83, "magnetic_order": "none"}, "notes_on_the_results": {"notes": ["In 10²¹ V/m², Vzz comes out as −23.9 (asymmetry 0.01) at Pd. That isn't given as a value, since it's what is left of large parts that cancel, on which our codes have disagreed.", "By Löwdin's projections, Br1's p orbital along the axis of Vzz holds 1.96 electrons, and the two across it 1.68 each on average; Br2's p orbital along the axis of Vzz holds 1.53 electrons, and the two across it 1.93 each on average; Br3's p orbital along the axis of Vzz holds 1.97 electrons, and the two across it 1.69 each on average. These counts move charge from anions to cations, so they compare only between sites with like neighbours, and to about 0.03 electron. In our tests such counts followed large changes of a gradient, but not always those of about 10%.", "Where the asymmetry is near 1, Vzz's sign and axis say little."]}, "run_times": {"this_property": ["r²SCAN+rVV10 single point with electric field gradients (9 atoms, 144 k-points): 35 s on 4 vCPUs (Intel Xeon).", "r²SCAN+rVV10 single point (9 atoms, 144 k-points): 57 s on 4 vCPUs (Intel Xeon).", "Together these used 6.1 vCPU-minutes."]}}